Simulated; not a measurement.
{"material": "Cu3Au", "space_group": "Pm-3m (221)", "method": "Plane-wave PAW DFT in our DFT code, on a perfect, fully ordered crystal, which may really be disordered, or stable only at another pressure or temperature. The main method, r²SCAN, relaxed it at 0 K within its space group, and searched its primitive cell for a lower electronic or magnetic state. Its Fermi surface is in r²SCAN, PBEsol, LAK (the meta-GGA of Lebeda, Aschebrock and Kümmel), HSE06 and r²SCAN with spin–orbit coupling, all from that structure and any moments, with no further search. Spin–orbit coupling is left out unless it's named. The interpolated bands were cut into sheets at a row of energies, for a thermal mean at 295 K, and Chambers's formula was summed over the electrons' semiclassical orbits on them, without magnetic breakdown. Except in any section on phonons, the scattering isn't calculated. Every state is assumed to have either the same mean free path λ or the same relaxation time, whose size then cancels from the weak-field Hall coefficient. In r²SCAN, LAK and r²SCAN with spin–orbit coupling the sheets are the program's coarser ones, since the run with the usual ones failed. The Hall tensors for assumed scattering in r²SCAN, LAK and r²SCAN with spin–orbit coupling, at 295 K, and any bands' parts of them, come instead from further runs, in which our own code summed the weak-field limit of Chambers's formula over the sheets' triangles, with no orbits. Those sheets were cut at the usual accuracy, though in r²SCAN, LAK and r²SCAN with spin–orbit coupling without the program's optional refinement.", "definitions": "The Hall tensor R is that of E = (R B) × J, and is negative for electrons. Its mean is a third of its trace. The Hall density is 1/|eR|, from that mean, and counts the carriers only for a single round pocket. ρλ is the resistivity times an equal path, and its mean is that of the mean conductivity. The Hall mobility is the size of the mean R over the mean resistivity, so in an anisotropic metal it mixes directions. It's left out where the anisotropy is extreme, or puts it above the mobility for every choice of axes. The ballistic conductance is per area of the named plane. x lies along a, y in the plane of a and b, and z at right angles to both.", "tests": "Our tests, as shares of a Hall tensor's largest component (or of 0.5e-10 m³/C, if that is more), for assumed scattering: in the main method, finer meshes and sheets moved about 4,000 metals' tensors at 0 K by a median 0.3%, about one in 100 by over 10%, and the worst by 56%. Our own sum over the triangles stands in for the orbits where the usual sheets failed, where ρλ differs over tenfold between directions, or where the tensors at 0 and 295 K lie very far apart. In PBEsol, VASP with BoltzTraP2 repeated 131 cells of up to 8 atoms within a median 2.5% for equal paths and 5% for equal times, though a tenth were over about 20% off, and the worst 73%. The finer settings moved the mean transverse magnetoresistance at 100 T nm by a median 0.3% of itself and up to 20%, where it's over 0.001%. HSE06's k-mesh is twice as coarse as the others', and neither it nor the phonons' meshes were tested.", "lab_check": "Our Hall coefficients missed their lab check, which was fixed beforehand for equal paths. In 15 nonmagnetic compounds at room temperature, two of them silicides and none an aluminide, the main method's differed from the measured ones by a median 59%, with one sign wrong, and 5 of 14 elements' signs were wrong too. For equal times the compounds' differed by 57%, with no sign wrong. With the phonons' own scattering they differed by 39%, with no sign wrong, in the 14 that gave a value. Most of the measurements are of films or were read off figures, and three doubtful ones were left out. Other studies of three of our worst misses, which we looked for only afterwards, differ from those used by up to tenfold and lie nearer to ours, so these figures may overstate our errors up to twofold.", "series": ["The Au–Cu system: Hall coefficients", "Crystals in Pm-3m with 3 Cu and 1 X in the primitive cell: Hall coefficients"], "doubts": ["Some of these results are doubtful; see the notes after them."], "with_the_phonons'_scattering": {"method": "The linearised Boltzmann equation was solved at 295 K, at each functional's own 0 K lattice and without spin–orbit coupling, with harmonic phonons and their couplings from density-functional perturbation theory. It leaves out thermal expansion, anharmonicity, defects and all other scattering. The mean free path is ρλ over the resistivity, averaged over three axes.", "by_method": {"r²SCAN": {"Hall_coefficient_1e-10_m3_C": 0.548, "resistivity_uohm_cm": 3.1, "mean_free_path_nm": 29.7, "Hall_mobility_cm2_V_s": 18.0, "cell_lengths_A": [3.734, 3.734, 3.734]}, "PBEsol": {"Hall_coefficient_1e-10_m3_C": 0.612, "resistivity_uohm_cm": 3.13, "mean_free_path_nm": 30.4, "Hall_mobility_cm2_V_s": 20.0, "cell_lengths_A": [3.713, 3.713, 3.713]}, "RPBE": {"Hall_coefficient_1e-10_m3_C": 0.44, "resistivity_uohm_cm": 3.32, "mean_free_path_nm": 28.1, "Hall_mobility_cm2_V_s": 13.0, "cell_lengths_A": [3.822, 3.822, 3.822]}}, "the_resistivity's_lab_check": "This method missed its lab check. At room temperature the main method differed from the measured phonon-limited resistivities of 10 compounds by a factor of 1.6 on average (7 too low). Studies of one compound can differ by 70%. It differed from 16 less certain values, most of which include defects' resistance, by a factor of 1.9 on average (15 too low)."}, "Hall_coefficient_at_295_K_for_assumed_scattering_1e-10_m3_C": {"r²SCAN": {"equal_mean_free_paths": -0.019, "equal_relaxation_times": 0.133}, "PBEsol": {"equal_mean_free_paths": 0.014, "equal_relaxation_times": 0.164}, "LAK": {"equal_mean_free_paths": -0.053, "equal_relaxation_times": 0.068}, "HSE06": {"equal_mean_free_paths": 0.011, "equal_relaxation_times": 0.467}, "r²SCAN with spin–orbit coupling": {"equal_mean_free_paths": -0.082, "equal_relaxation_times": 0.064}}, "its_mean_for_equal_paths": {"sign": "It's within 0.05e-10 m³/C of zero in at least one method, so its sign is unsure.", "range_across_methods_1e-10_m3_C": 0.096, "equal_times_give_the_opposite_sign_in": ["LAK", "r²SCAN with spin–orbit coupling"]}, "by_band_in_r²SCAN_for_equal_paths": {"about": "The bands near the Fermi level, upwards in energy, but for those with next to no part. Two that a screw axis sticks together on a face of the zone count as one.", "bands": [{"percent_of_the_conductivity": 47.9, "part_of_the_mean_Hall_coefficient_1e-10_m3_C": 1.2}, {"percent_of_the_conductivity": 44.1, "part_of_the_mean_Hall_coefficient_1e-10_m3_C": -0.748}, {"percent_of_the_conductivity": 8.1, "part_of_the_mean_Hall_coefficient_1e-10_m3_C": -0.471}]}, "magnetoresistance": {"about": "The rise of the resistivity in a field, in % and to no finer than 0.001, for equal paths. It depends only on the field times the path. A mean is over fields and currents along x, y and z. These values have no lab check.", "transverse_mean": {"r²SCAN": {"100 T nm": 2.4, "1000 T nm": 44.0}, "PBEsol": {"100 T nm": 2.4, "1000 T nm": 44.0}, "LAK": {"100 T nm": 2.4, "1000 T nm": 44.0}, "HSE06": {"100 T nm": 2.2, "1000 T nm": 44.0}, "r²SCAN with spin–orbit coupling": {"100 T nm": 2.1, "1000 T nm": 43.0}}, "longitudinal_mean": {"r²SCAN": {"100 T nm": 0.5, "1000 T nm": 9.4}, "PBEsol": {"100 T nm": 0.47, "1000 T nm": 8.8}, "LAK": {"100 T nm": 0.53, "1000 T nm": 9.7}, "HSE06": {"100 T nm": 0.47, "1000 T nm": 9.4}, "r²SCAN with spin–orbit coupling": {"100 T nm": 0.43, "1000 T nm": 8.7}}}, "Fermi_surface": {"r²SCAN": {"rho_lambda_1e-16_ohm_m2": 9.21, "mean_speed_1e5_m_s": 10.8, "ballistic_conductance_1e15_S_m2": {"(001)": 0.782, "(110)": 0.834, "(111)": 0.832}}, "PBEsol": {"rho_lambda_1e-16_ohm_m2": 9.49, "mean_speed_1e5_m_s": 10.1, "ballistic_conductance_1e15_S_m2": {"(001)": 0.761, "(110)": 0.809, "(111)": 0.807}}, "LAK": {"rho_lambda_1e-16_ohm_m2": 8.94, "mean_speed_1e5_m_s": 11.1, "ballistic_conductance_1e15_S_m2": {"(001)": 0.806, "(110)": 0.86, "(111)": 0.856}}, "HSE06": {"rho_lambda_1e-16_ohm_m2": 9.5, "mean_speed_1e5_m_s": 13.0, "ballistic_conductance_1e15_S_m2": {"(001)": 0.751, "(110)": 0.81, "(111)": 0.818}}, "r²SCAN with spin–orbit coupling": {"rho_lambda_1e-16_ohm_m2": 9.75, "mean_speed_1e5_m_s": 10.2, "ballistic_conductance_1e15_S_m2": {"(001)": 0.737, "(110)": 0.788, "(111)": 0.787}}}, "at_0_K": {"Hall_coefficient_1e-10_m3_C": {"r²SCAN": {"equal_mean_free_paths": -0.015, "equal_relaxation_times": 0.141}}, "largest_change_of_a_component_with_finer_meshes_and_sheets_in_r²SCAN": {"equal_mean_free_paths": {"1e-10_m3_C": 0.0, "percent_of_the_largest_component": 2.2}, "equal_relaxation_times": {"1e-10_m3_C": 0.001, "percent_of_the_largest_component": 0.9}}}, "copper_calculated_likewise": {"Hall_coefficient_at_295_K_1e-10_m3_C": {"with_the_phonons'_scattering": {"r²SCAN": -0.399, "PBEsol": -0.389, "RPBE": -0.477}, "equal_mean_free_paths": {"r²SCAN": -0.357, "PBEsol": -0.358, "LAK": -0.35, "HSE06": -0.375}, "equal_relaxation_times": {"r²SCAN": -0.452, "PBEsol": -0.453, "LAK": -0.444, "HSE06": -0.472}}, "transverse_magnetoresistance_at_100_T_nm_percent": {"r²SCAN": 0.027, "PBEsol": 0.027, "LAK": 0.027, "HSE06": 0.028}}, "structure_in_r²SCAN": {"conventional_cell": {"lengths_A": [3.7339, 3.7339, 3.7339], "angles_deg": [90.0, 90.0, 90.0]}, "primitive_vectors_A": [[3.7339, 0.0, 0.0], [0.0, 3.7339, 0.0], [0.0, 0.0, 3.7339]], "fractional_sites": [["Cu", 0.0, 0.5, 0.5], ["Cu", 0.5, 0.0, 0.5], ["Cu", 0.5, 0.5, 0.0], ["Au", 0.0, 0.0, 0.0]]}, "notes_on_the_results": {"doubts": ["The mean Hall coefficient's sign depends on the scattering: r²SCAN's for equal paths is the opposite of that for equal times and the phonons' own scattering in r²SCAN, PBEsol and RPBE, and so may be wrong.", "In r²SCAN its bands' parts of the mean Hall coefficient for equal paths nearly cancel, so unequal scattering could change even its sign."]}, "run_times": ["r²SCAN relaxation of the crystal, with a search for lower electronic states, in our DFT code (4 atoms): 36 s on 32 vCPUs (AMD EPYC).", "r²SCAN Fermi sheets at 295 K, with their orbits in a magnetic field, in our DFT code, in which at least one calculation stopped for want of memory: 46 s on 16 vCPUs (AMD EPYC).", "r²SCAN Fermi sheets at 295 K, with their orbits in a magnetic field, in our DFT code (4 atoms): 27 s on 16 vCPUs (AMD EPYC).", "r²SCAN Fermi sheets at 0 K, with their orbits in a magnetic field, in our DFT code, 2 runs (4 atoms): 32 to 37 s each on 16 vCPUs (AMD EPYC, Intel Xeon).", "PBEsol Fermi sheets at 295 K, with their orbits in a magnetic field, in our DFT code (4 atoms): 125 s on 16 vCPUs (Intel Xeon).", "LAK Fermi sheets at 295 K, with their orbits in a magnetic field, in our DFT code, in which at least one calculation stopped for want of memory: 58 s on 16 vCPUs (AMD EPYC).", "LAK Fermi sheets at 295 K, with their orbits in a magnetic field, in our DFT code (4 atoms): 38 s on 16 vCPUs (AMD EPYC).", "HSE06 Fermi sheets at 295 K, with their orbits in a magnetic field, in our DFT code (4 atoms): 202 s on 16 vCPUs (Intel Xeon).", "r²SCAN with spin–orbit coupling Fermi sheets at 295 K, with their orbits in a magnetic field, in our DFT code, in which at least one calculation stopped for want of memory: 45 s on 16 vCPUs (AMD EPYC).", "r²SCAN with spin–orbit coupling Fermi sheets at 295 K, with their orbits in a magnetic field, in our DFT code (4 atoms): 36 s on 16 vCPUs (Intel Xeon).", "r²SCAN phonons and their Hall coefficient, in our DFT code (4 atoms): 791 s on 32 vCPUs (Intel Xeon).", "PBEsol relaxation of the crystal, with a search for lower electronic states, in our DFT code (4 atoms): 50 s on 32 vCPUs (Intel Xeon).", "PBEsol phonons and their Hall coefficient, in our DFT code (4 atoms): 663 s on 32 vCPUs (Intel Xeon).", "RPBE relaxation of the crystal, with a search for lower electronic states, in our DFT code (4 atoms): 25 s on 32 vCPUs (AMD EPYC 9755).", "RPBE phonons and their Hall coefficient, in our DFT code (4 atoms): 619 s on 32 vCPUs (AMD EPYC 9755).", "r²SCAN Fermi sheets at 295 K, for the sum over their triangles, in our DFT code (4 atoms): 29 s on 16 vCPUs (Intel Xeon).", "LAK Fermi sheets at 295 K, for the sum over their triangles, in our DFT code (4 atoms): 15 s on 16 vCPUs (AMD EPYC).", "r²SCAN with spin–orbit coupling Fermi sheets at 295 K, for the sum over their triangles, in our DFT code (4 atoms): 17 s on 16 vCPUs (AMD EPYC)."]}